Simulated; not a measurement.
{"formula": "BaNiZn2Ga", "space_group": "P4/mmm", "property": "plasma frequency and Fermi velocity", "method": {"name": "r²SCAN", "program": "The DFT code and BoltzTraP2 26.3.1", "known_error": "In our tests on 28 metals, its plasma frequencies missed the measured ones by 13% in the median and were mostly too high, most of all in the magnets Fe and FeSn, at 1.7 and 2.6 times the measured."}, "notes": ["BoltzTraP2 interpolated the bands from 189 irreducible k-points. The sums over the Fermi surface are at 300 K, without spin–orbit coupling. The plasma frequency is Drude's, unscreened. All electrons are taken to have one mean free path λ, which isn't calculated. Correlations that make electrons heavier are left out.", "These are the figures of the magnetic order that is given, and can change much with that order."], "caution": "The crystal's structure or ground state is in some doubt; see the notes after the results.", "values": {"plasma_frequency_eV": 3.55, "rms_fermi_velocity_1e5_m_per_s": 4.37, "resistivity_times_mean_free_path_1e-16_ohm_m2": 19.0, "lowest_plasma_frequency_eV": 3.26, "highest_plasma_frequency_eV": 4.05, "resistivity_times_mean_free_path_along_best_axis_1e-16_ohm_m2": 14.6, "resistivity_times_mean_free_path_along_worst_axis_1e-16_ohm_m2": 22.3, "spin_polarisation_of_current_percent": 8}, "structure": {"cell": {"a": 4.758, "c": 4.625}, "sites": [["Ba", "1a", 0, 0, 0], ["Ni", "1d", 0.5, 0.5, 0.5], ["Zn", "2e", 0, 0.5, 0.5], ["Ga", "1c", 0.5, 0.5, 0]], "relaxed_in": "r²SCAN", "starting_structure": "a calculated one from the Alexandria database"}, "ground_state": {"method": "r²SCAN", "program": "dft", "energy_above_hull_meV_per_atom": 75, "magnetic_order": "ferromagnetic"}, "notes_on_the_results": {"notes": ["The plasma frequency is 3.26 eV in the ab plane and 4.05 along c, with a root mean square of 3.55.", "The resistivity times λ is 22.3 × 10⁻¹⁶ Ω m² in the ab plane and 14.6 along c, with a harmonic mean of 19.0.", "The mean plasma frequency is 2.60 eV for the majority spin and 2.40 eV for the minority spin, which add in squares. In these sums the two spins have 0.24 and 0.29 states per eV and atom, with root-mean-square velocities of 4.77 and 4.02 × 10⁵ m/s. With one relaxation time, the current's spin polarisation is 8%, in favour of the majority spin.", "The remaining notes are on the crystal's structure and ground state.", "DFT often gives a metal weak moments that the real one lacks, so this one's may not be real."]}, "run_times": {"this_property": ["r²SCAN single point with band energies (5 atoms, 864 k-points, bands at 80 k-points, spin-polarised): 69 s on 4 vCPUs (Intel Xeon).", "r²SCAN single point with band energies, 2 runs (5 atoms, 864 k-points, spin-polarised): 20 s (bands at 320 k-points) and 22 s (bands at 189 k-points) on 16 vCPUs (Intel Xeon).", "BoltzTraP2, band interpolation and Boltzmann transport, 2 runs (5 atoms, 7 bands): 5 s (80 irreducible k-points) and 5 s (189 irreducible k-points) on 4 vCPUs (AMD EPYC).", "Together these used 16 vCPU-minutes."]}}